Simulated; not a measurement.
{"formula": "CaMg2WN4", "space_group": "Pmn2_1", "property": "spin–orbit splittings at the band edges", "method": {"name": "r²SCAN with spin–orbit coupling", "program": "dft", "known_error": "In our tests on 11 semiconductors with no atom heavier than tellurium, r²SCAN's split-off energies were typically 5% under the measured ones (in Carrier and Wei, arXiv:cond-mat/0403409), while its gaps are usually too narrow, and its spin splittings have had only one test against measurement (Sakano et al., arXiv:1205.3005)."}, "notes": ["The bands, and so the gap, were made self-consistent with spin–orbit coupling, with no atom moved.", "Coordinates of k are in the reciprocal axes of the conventional cell.", "The remaining notes are on the crystal's structure and ground state.", "The gap in r²SCAN is typically 20 to 30% too narrow, by our tests."], "structure": {"cell": {"a": 7.197, "b": 5.845, "c": 5.335}, "sites": [["Ca", "2a", 0, 0.1694, 0], ["Mg", "4b", 0.2469, 0.3308, 0.4832], ["W", "2a", 0, 0.8134, 0.474], ["N", "2a", 0, 0.1323, 0.5401], ["N", "2a", 0, 0.7845, 0.1272], ["N", "4b", 0.2122, 0.6686, 0.5949]], "relaxed_in": "r²SCAN", "starting_structure": "a calculated one from the Alexandria database"}, "values": {"r²SCAN_gap_without_the_coupling_eV": 3.77, "r²SCAN_gap_with_the_coupling_eV": 3.76, "valence_top_at": "zone-boundary point k = (0, 0.5, 0)", "conduction_bottom_at": "near k = (0, 0.08, 0)", "valence_spin_splitting_meV": 0, "valence_spin_splitting_coefficient_α_eV_Å": "under 0.05", "conduction_spin_splitting_meV": 1}, "ground_state": {"method": "r²SCAN", "program": "dft", "energy_above_hull_meV_per_atom": 1, "magnetic_order": "none"}, "notes_on_the_results": {"notes": ["Without the coupling, the valence edge at the zone-boundary point k = (0, 0.5, 0) has three levels within 168 meV. With it, the second pair of levels there lies 48 meV lower than the first, and the third 168 meV lower. The closest fit to one threefold level has a split-off energy of under 1 meV. That doesn't count as a value, since unrelated levels can fit so small an energy by chance.", "Without the coupling, the conduction edge isn't a threefold level that lies clear of the other bands, so it gets no split-off energy.", "Spins at the valence edge: the band's two branches lie within 1 meV of each other. Near the zone-boundary point k = (0, 0.5, 0) they have no splitting that is linear in k, or one with a coefficient under 0.05 eV Å. The fit gives about 0.018, which is too small to be resolved here.", "Spins at the conduction edge: the band's two branches lie 1.4 meV apart. The edge lies 0.090 Å⁻¹ from Γ, where time reversal makes them meet, and 10 meV lower than the band there. That is more than the splitting, so the edge has been moved by something else, and no linear coefficient describes it. Close to Γ the band's branches part by 2αk, with α of 0.08 eV Å across [0 0 1] and next to nothing along it, which doesn't count as the edge's."]}, "run_times": {"this_property": ["r²SCAN+SOC single point with band energies (16 atoms, 48 k-points, with a search for the band edges over many further k-points): 50 s on 16 vCPUs (AMD EPYC)."]}}